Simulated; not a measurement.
{"formula": "MnFe6P4", "space_group": "P-6m2", "property": "optical response and colour of a metal", "method": {"name": "r²SCAN", "program": "dft", "known_error": "In our tests on 21 metals, its reflectance near 633 nm missed the measured one by 4 percentage points in the median, but by 19 to 28 in copper, TiN and AuAl₂, and in an earlier test by 38 in VN."}, "notes": ["The spectrum is that of independent particles, without local fields or spin–orbit coupling. The free electrons' damping isn't calculated, but taken as 0.1 eV. The transitions between bands are smeared by 0.1 eV, and their lifetimes, which would smooth peaks and dips, are left out.", "A reflectance is a flat surface's at normal incidence, and the colour is that of its mirror reflection in daylight. They and ε are means over polarisations. The film is free-standing and has that mean ε, and the sunlight is AM1.5G. The sphere is far smaller than the wavelength, and a value for a range is a mean over photon energy.", "These are the figures of the magnetic order that is given, and can change much with that order. The plasma energy and colour can be far off if the moments are false.", "The lowest plasmon is taken as the first energy at which ε₁ rises through zero with an ε₂ under 2, or under 5 if that zero is sharp. The strongest peak of energy loss can lie far higher. Over 8 eV ε₁ often grazes zero, so the plasmon can be many eV wide, and another zero could have counted. Its energy hasn't been tested against measurement.", "The remaining notes are on the crystal's structure and ground state.", "r²SCAN puts the magnetic metals Cr, Fe and Co too low in energy beside many of their compounds, so one that has been made can seem unstable, most of all where that element is among its competing phases.", "r²SCAN can give a metal moments that are too large, or that the real one lacks, and can choose the wrong order."], "values": {"unscreened_plasma_energy_of_free_electrons_eV": 3.08, "least_unscreened_plasma_energy_over_polarisations_eV": 2.63, "polarisation_of_plasmon_and_onset": "along c", "lowest_plasmon_eV": 22.17, "interband_onset_eV": null, "reflectance_percent": {"450 nm": 49, "550 nm": 52, "633 nm": 55, "650 nm": 56}, "permittivity_at_633_nm": {"ε1": 0.13, "ε2": 22}, "interband_ε2": {"0.5 eV": 49, "0.75 eV": 41, "1 eV": 37, "1.25 eV": 33, "1.5 eV": 28, "2 eV": 21, "3 eV": 13, "5 eV": 9.9}, "colour_CIELAB": {"L*": 77, "a*": 0, "b*": 3, "C*": 3}, "sunlight_absorbed_by_an_opaque_piece_percent": 44, "daylight_through_a_10_nm_film_percent": 23, "width_of_hyperbolic_range_eV": 0.0, "absorption_of_a_small_sphere_in_water_um2_per_um3": {"400 to 700 nm": 15, "700 to 1350 nm": 4.6}, "mean_interband_ε2_from_800_to_2500_nm": 37}, "structure": {"cell": {"a": 6.811, "c": 3.134}, "sites": [["Mn", "1a", 0, 0, 0], ["Fe", "3j", 0.5363, 0.4637, 0], ["Fe", "3k", 0.1946, 0.8054, 0.5], ["P", "1c", "1/3", "2/3", 0], ["P", "3k", 0.8234, 0.1766, 0.5]], "relaxed_in": "r²SCAN", "starting_structure": "a calculated one from the Alexandria database"}, "ground_state": {"method": "r²SCAN", "program": "dft", "energy_above_hull_meV_per_atom": 58, "magnetic_order": "ferromagnetic"}, "notes_on_the_results": {"notes": ["The free electrons' plasma energy is 3.08 eV (2.6 across c and 3.8 along c). The plasmon is given for light polarised along c, where the crystal conducts best. That polarisation's ε₁ first rises through zero at 1.08 eV, but with an ε₂ of 23 that is too damped to count as a plasmon. The lowest zero that is sharp, or has little loss, is the plasmon at 22.17 eV.", "For light polarised along c, the ε₂ of the transitions between bands is already over 1 at 0.3 eV, the lowest energy that is looked at, so no onset is given. A clear window, in which it stays under 1 just above the plasmon, is looked for only where the plasmon lies under 5 eV.", "At 633 nm, by axis, ε is −1.2 + 22i across c and 2.8 + 21i along c. Depending on the polarisation, it reflects 56% across c and 52% along c, a contrast of 4 points.", "The absorption of a small sphere of it in water has no strong, clear peak between 0.5 and 5 eV, but rises to 42 μm² per μm³ by 5 eV. The sphere's plasmon needs ε₁ near −3.5 and a small ε₂.", "From 0.33 eV to 1.08 eV, ε₁ is negative for one polarisation and positive for another, and that is the widest of several such stretches. But to count as hyperbolic it has to be larger in size than ε₂ in both, and no such range is 0.05 eV wide. Within that stretch it comes nearest at 0.84 eV, where ε is 20 + 44i across c and −15 + 30i along c."]}, "run_times": {"this_property": ["r²SCAN single point with independent-particle optics (11 atoms, 1,024 k-points, 150 bands, k·p interpolation between the k-points, spin-polarised): 94 s on 16 vCPUs (AMD EPYC)."]}}